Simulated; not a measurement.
{"formula": "MgBeO2", "space_group": "Pna2_1", "property": "lattice thermal conductivity", "of": {"temperature_K": 300}, "method": {"name": "the phonons' Boltzmann equation with three-phonon, four-phonon and isotope scattering, and wave-like tunnelling between branches, on forces from r²SCAN", "program": "The DFT code, phono3py 4.13 and FourPhonon 1.3, with our own scripts for the force constants", "known_error": "In our test of r²SCAN near 300 K on 44 crystals that are bonded in three dimensions, it lay typically 13% above single crystals' measured values and 50% above polycrystals', and one in ten was off by a factor of 2."}, "notes": ["Mg and Be are ordered here on sites with like surroundings, over which a real sample may mix them at random. The conductivity is the ordered model's. Scattering by disorder is left out, so the disordered alloy's may be several times lower, above all where it mixes unlike masses.", "The conductivity is a mean over directions, for the perfect lattice as it is at 0 K, whether or not that survives to this temperature.", "The force constants were fitted to the forces in 86 randomly displaced supercells, with Born charges found by perturbation theory with r²SCAN.", "The strongest bonds set the cubic forces' share, which says little of a loosely held atom.", "The carriers' medians are weighted by the heat that each mode carries, and that of the free path needn't be the product of the other two. These medians follow whichever modes still carry the heat, so more scattering can raise them.", "Branches are counted from the lowest at each wavevector.", "The phonons' mesh has 441 wavevectors, and a listed mode's share of the heat is that of all its equivalent wavevectors together. The modes nearest Γ also stand for the longer waves that the mesh misses, so their shares, and those of the lowest frequencies, depend on the mesh.", "Tunnelling between branches is in the conductivity, and is left out of the shares of the heat and of the medians.", "An element's sites are numbered in the order in which the structure lists them.", "Wavevectors q are in the reciprocal axes of the conventional cell.", "The remaining notes are on the crystal's structure and ground state.", "The gap in r²SCAN is typically 20 to 30% too narrow, by our tests."], "values": {"conductivity_W_per_m_K": 24, "conductivity_by_axis_W_per_m_K": {"a": 21, "b": 24, "c": 26}, "isotopically_pure_conductivity_W_per_m_K": 24, "conductivity_in_100_nm_grains_W_per_m_K": 14, "conductivity_by_axis_within_one_100_nm_grain_W_per_m_K": {"a": 13, "b": 14, "c": 15}, "frequency_below_which_heat_is_carried_in_100_nm_grains_cm-1": {"50%": 160, "90%": 423}, "percent_of_heat_by_the_lowest_three_branches_in_100_nm_grains": 55, "lattice_thermal_diffusivity_mm2_per_s": 8.2, "isochoric_heat_capacity_MJ_per_m3_K": 2.88, "heat_carriers": {"median_free_path_nm": 68, "median_speed_km_per_s": 4.8, "median_lifetime_ps": 12, "percent_of_heat_capacity_that_carries_half_the_heat": 0.98}, "frequency_below_which_heat_is_carried_cm-1": {"50%": 110, "90%": 319}, "percent_of_heat_by_frequency_cm-1": {"0 to 50": 13, "50 to 100": 26, "100 to 150": 26, "150 to 200": 13, "200 to 250": 7, "250 to 300": 4, "300 to 350": 2, "350 to 400": 2, "400 to 450": 3, "over 450": 4}, "percent_of_heat_by_branch": {"1": 23, "2": 25, "3": 23, "4": 6, "5": 3, "6": 2, "7 to 48": 18}, "modes_that_carry_the_most_heat": [{"branch": 3, "at": "q = (1/7, 1/7, 1/9)", "equivalent_wavevectors": 8, "frequency_cm-1": 139, "speed_km_per_s": 9.0, "lifetime_ps": 12, "percent_of_heat": 3.1}, {"branch": 1, "at": "q = (0, 0, 1/9)", "equivalent_wavevectors": 2, "frequency_cm-1": 39, "speed_km_per_s": 4.9, "lifetime_ps": 130, "percent_of_heat": 3.0}, {"branch": 3, "at": "q = (0, 1/7, 0)", "equivalent_wavevectors": 2, "frequency_cm-1": 74, "speed_km_per_s": 9.2, "lifetime_ps": 35, "percent_of_heat": 2.8}, {"branch": 2, "at": "q = (0, 0, 1/9)", "equivalent_wavevectors": 2, "frequency_cm-1": 46, "speed_km_per_s": 5.7, "lifetime_ps": 86, "percent_of_heat": 2.7}, {"branch": 3, "at": "q = (1/7, 0, 1/9)", "equivalent_wavevectors": 4, "frequency_cm-1": 110, "speed_km_per_s": 8.8, "lifetime_ps": 18, "percent_of_heat": 2.5}, {"branch": 3, "at": "q = (0, 1/7, 1/9)", "equivalent_wavevectors": 4, "frequency_cm-1": 109, "speed_km_per_s": 9.5, "lifetime_ps": 16, "percent_of_heat": 2.4}, {"branch": 2, "at": "q = (0, 1/7, 0)", "equivalent_wavevectors": 2, "frequency_cm-1": 47, "speed_km_per_s": 5.9, "lifetime_ps": 69, "percent_of_heat": 2.3}, {"branch": 2, "at": "q = (0, 1/7, 1/9)", "equivalent_wavevectors": 4, "frequency_cm-1": 59, "speed_km_per_s": 5.3, "lifetime_ps": 44, "percent_of_heat": 2.0}], "heat_capacity_weighted_anharmonic_linewidth_percent_of_frequency": 0.81, "cubic_forces_at_classical_thermal_displacements_percent_of_harmonic": 14, "four_phonon_percent_of_heat_carrying_phonons_scattering": 5, "tunnelling_percent_of_conductivity": 2}, "structure": {"cell": {"a": 5.135, "b": 6.017, "c": 4.679}, "sites": [["Mg", "4a", 0.099, 0.1213, 0], ["Be", "4a", 0.0703, 0.6247, 0.0152], ["O", "4a", 0.0468, 0.5982, 0.3634], ["O", "4a", 0.1083, 0.1504, 0.4261]], "relaxed_in": "r²SCAN", "starting_structure": "a calculated one from the Alexandria database"}, "ground_state": {"method": "r²SCAN", "program": "dft", "energy_above_hull_meV_per_atom": 103, "magnetic_order": "none"}, "notes_on_the_results": {"notes": ["The conductivity would be 5% higher without four-phonon scattering, and 1% lower in the relaxation-time approximation.", "Our own correction for the longest sound waves, which phono3py's mesh samples poorly, gives 15% of the conductivity.", "The grains' walls are taken to scatter every phonon. The conductivity in grains includes 0.47 W/(m K) of tunnelling, which was calculated again with the walls' scattering added to the modes' widths. The values by axis within one grain include tunnelling.", "By the fitted force constants, the lowest optical mode at Γ is 197 cm⁻¹, moving the atoms mostly along b, with 47% of its kinetic energy on Mg and 46% on O (27% on O2 and 19% on O1); and the lowest mode of the waves that double the cell, at q = (0, 1/2, 1/2), is 110 cm⁻¹, with 60% of its kinetic energy on Mg and 38% on O (26% on O2 and 12% on O1). A mode can be low because its atoms are heavy, so these shares needn't show which atom is held most loosely.", "A separate calculation of its harmonic spectrum, by frozen waves, found no imaginary mode at its own wavevectors."]}, "run_times": {"this_property": ["Drawing of randomly displaced supercells: 2 s on 4 vCPUs (AMD EPYC).", "r²SCAN single point, 52 runs: from 7 s (64 atoms, 2×2×2 k-mesh) to 15 s (80 atoms, 12 k-points) on 16 vCPUs, summing to 8.6 min.", "r²SCAN single point, 38 runs: from 9 s (64 atoms, 3 k-points) to 20 s (80 atoms, 4 k-points) on 4 vCPUs (AMD EPYC), summing to 9.2 min.", "r²SCAN DFPT permittivity and Born charges with their ground state (16 atoms, 72 k-points, further k-points of its own for the field's response): 10 s on 16 vCPUs (AMD EPYC).", "phono3py and FourPhonon, phonon Boltzmann transport with three-phonon scattering and randomly sampled four-phonon processes, after a fit of force constants to given forces (16 atoms, 441 three-phonon q-points): 3.3 min on 16 vCPUs (Intel Xeon).", "Together these used 3.8 vCPU-hours."]}}